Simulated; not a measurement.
{"formula": "TaSe5", "space_group": "Cmcm", "property": "Bader charges", "method": {"name": "r²SCAN+rVV10, with Bader's analysis of the density", "program": "our DFT code", "known_error": "In our tests on over 100 crystals, our DFT code's and VASP's mean charges of an element differed by 0.01 e in the median, and by about 0.3 e at most, in perchlorates, where our DFT code's match a calculation with all the electrons."}, "notes": ["Sites are numbered by element in the order of the structure's list, and are given only where an element's atoms differ by 0.05 e or more.", "A Bader charge is not an oxidation state: in a salt it's usually smaller, and in an alloy it also counts how the atoms share the space.", "Our own script averages the atoms' charges, and gives any maximum of the density on a bond between two like atoms of a non-metal or metalloid to those atoms.", "Electrons between the atoms, as in an electride, count as an atom's unless the density has a maximum there.", "The values leave out spin–orbit coupling."], "structure": {"cell": {"a": 3.525, "b": 13.476, "c": 12.545}, "sites": [["Ta", "4c", 0, 0.2001, 0.25], ["Se", "4c", 0, 0.8427, 0.25], ["Se", "8f", 0, 0.2918, 0.063], ["Se", "8f", 0, 0.4215, 0.657]], "relaxed_in": "r²SCAN+rVV10", "starting_structure": "a calculated one from the Alexandria database"}, "values": {"mean_charges_e": {"Ta": 1.76, "Se": -0.35}, "charges_of_unlike_sites_e": {"Se1": -0.59, "Se2": -0.22, "Se3": -0.37}, "mean_basin_volumes_Å3": {"Ta": 12.8, "Se": 26.9}}, "ground_state": {"method": "r²SCAN+rVV10", "program": "our DFT code", "energy_above_hull_meV_per_atom": 74, "magnetic_order": "none"}, "run_times": {"this_property": ["Our DFT code, r²SCAN+rVV10 single point with Bader charges (12 atoms, 324 k-points): 19 s on 16 vCPUs (AMD EPYC)."]}}